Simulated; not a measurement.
{"formula": "NaNpPo2", "space_group": "R-3m", "property": "relaxed structure and formation energy", "method": {"name": "r²SCAN+rVV10", "program": "dft", "known_error": "On compounds of Pa to Cm in our tests, with or without rVV10, it missed over 50 measured formation enthalpies by 0.07 to 0.08 eV per atom and 147 volumes by 2.2% on average."}, "notes": ["Three compounds that might be among its lowest competing phases, Np₅Po₃ (structure by analogy, space group P6_3/mcm, with 16 atoms in its primitive cell), Np₃Po₄ (structure by analogy, space group I-43d, with 14 atoms in its primitive cell) and Np₂Po₃ (structure by analogy, space group I-42d, with 40 atoms in its primitive cell), went uncalculated, so the energy above the hull may be too low.", "DFT took every step of the relaxation. No distortion of lower symmetry was looked for, except any that an order of spins or orbitals brings, so the crystal may be unstable against one.", "The hull is built from a list of measured and predicted phases of these elements, in the same method. Most of those were relaxed by a learned potential and then loosely by DFT, which in a few left the potential's cell as it was.", "In our tests the cohesive energies of Th to Cm missed by up to 1 eV per atom.", "Without spin–orbit coupling, which lowers free atoms of Tl, Pb, Bi and Po, the cohesive energy is too high.", "The density takes Po's mass number as 209.", "Our list of phases has no other structure of this formula, so none was compared.", "Nearly all the compounds of Po from which the hull is built are copies of like elements' compounds, so a missing competing phase is likelier than usual.", "A partly filled 5f shell has several states in r²SCAN, and a calculation can end in one that is up to 0.1 eV per atom above the lowest, with another gap and another ranking of the magnetic orders.", "The moments on neptunium are the spins alone, without the orbital moment, which opposes the spin and is usually as large or larger. The real moments on neptunium, and their order, may be quite different, or they may vanish.", "Without spin–orbit coupling, the gap in r²SCAN+rVV10 of a compound of Pb, Bi or Po can be far wider than the real one, as it is in PbTe and Bi₂Te₃.", "r²SCAN+rVV10 can choose the wrong magnetic order, or give one to a crystal that really has none."], "caution": "Some of these results are doubtful; see the notes after them.", "values": {"formation_energy_eV_per_atom": -1.057, "energy_above_hull_meV_per_atom": 0, "cohesive_energy_eV_per_atom": 3.79, "band_gap_eV": 0.32, "gap_is_direct": false, "least_direct_gap_eV": 0.86, "density_g_per_cm3": 8.05, "volume_Å3_per_atom": 34.95, "magnetic_order": "ferromagnetic", "kind_of_order_is_decided_in_this_method": false, "net_moment_μB_per_formula_unit": 4.0, "dimensions_of_bonding": 3, "is_polar": false, "nearest_neighbours_Å": {"Np–Po": 3.24, "Na–Po": 3.3}, "neighbours": {"Na": "6 Po at 3.30 Å [octahedron]", "Np": "6 Po at 3.24 Å [octahedron]", "Po": "3 Np at 3.24 Å and 3 Na at 3.30 Å"}, "lowest_mixture_of_other_formulas": [{"formula": "Np2Po3", "space_group": "Pnma", "share_of_atoms": 0.625, "formation_energy_eV_per_atom": -0.995, "structure_is_by_analogy": true}, {"formula": "Na2Po", "space_group": "Fm-3m", "share_of_atoms": 0.375, "formation_energy_eV_per_atom": -0.943, "structure_is_by_analogy": true}], "energy_above_that_mixture_meV_per_atom": -82}, "structure": {"cell": {"a": 4.631, "c": 22.58}, "sites": [["Na", "3a", 0, 0, 0], ["Np", "3b", 0, 0, 0.5], ["Po", "6c", 0, 0, 0.2479]], "relaxed_in": "r²SCAN+rVV10", "before_relaxation": {"source": "a guess, made by putting other elements into another crystal's structure, with its cell estimated from like compounds, by learned potentials and a fit to DFT's volumes", "space_group": "R-3m", "cell": {"a": 4.595, "c": 23.61}, "sites": [["Na", "3a", 0, 0, 0], ["Np", "3b", 0, 0, 0.5], ["Po", "6c", 0, 0, 0.246]]}}, "notes_on_the_results": {"notes": ["Spin–orbit coupling is strong in Po, and we haven't tested its effect on these compounds' formation energies. In those of the next element, At, that was about 0.2 eV for each At atom.", "The formation energy is relative to bcc Na, α-Np and simple cubic Po.", "The relaxed crystal is itself among the listed phases, one built by analogy with a form of NaNpTe₂.", "Polonium and neptunium have no stable isotopes, so this crystal is radioactive.", "The magnetic order is undecided, since the lowest states are too close to rank with confidence.", "The gap depends on the order: in r²SCAN+rVV10 and on the same k-points, another state, with opposed spins and no net moment, has a gap that is 0.39 eV wider.", "The band gap is indirect, from Γ to the zone-boundary point k = (0, 0.5, 1). Both edges of the gap belong to the majority spin. The least direct gap within one spin lies at Γ. The calculation leaves out spin–orbit coupling, which may narrow or close its gap. In our tests on 27 insulators with polonium, it took 0.7 eV off the gap in the median, and up to 1.5. Here k is in the reciprocal axes of the conventional cell.", "Its bands and formation energy have no values with spin–orbit coupling, since the further runs for that didn't find the crystal's gap again, even without the coupling. In r²SCAN+rVV10 their gaps are 0.21 eV with it and none without it, on their own k-mesh."]}, "run_times": {"relaxation_and_ground_state": ["r²SCAN+rVV10 single point, 4 runs (spin-polarised): from 36 s (4 atoms, 256 k-points, light settings) to 66 s (4 atoms, 256 k-points) on 4 vCPUs (Intel Xeon), summing to 3.3 min.", "r²SCAN+rVV10 single point, 4 runs (spin-polarised): from 17 s (8 atoms, 128 k-points, light settings) to 1.8 min (8 atoms, 128 k-points) on 16 vCPUs, summing to 3.3 min.", "r²SCAN+rVV10 single point (16 atoms, 512 k-points, spin-polarised): 40 min on 32 vCPUs (Intel Xeon).", "r²SCAN+rVV10 relaxation, 4 runs (spin-polarised): from 1.9 min (4 atoms, 256 k-points, 15 steps) to 3.4 min (8 atoms, 80 k-points, 7 steps) on 16 vCPUs (Intel Xeon), summing to 11 min.", "r²SCAN+rVV10 single point, with its SCF unconverged (16 atoms, 512 k-points, spin-polarised): 48 min on 16 vCPUs (Intel Xeon).", "r²SCAN+rVV10 single point with band energies, 2 runs (4 atoms, 2,048 k-points, spin-polarised): 54 s (bands at 98 k-points) and 54 s (bands at 8 k-points) on 16 vCPUs (Intel Xeon).", "r²SCAN+rVV10 single point with band energies (4 atoms, 108 k-points, bands at 12 k-points, spin-polarised): 67 s on 4 vCPUs (Intel Xeon).", "r²SCAN+rVV10+SOC single point with band energies (4 atoms, 108 k-points, bands at 12 k-points): 2.1 min on 4 vCPUs (Intel Xeon).", "r²SCAN+rVV10+SOC single point with band energies (4 atoms, 108 k-points, with a search for the band edges over many further k-points): 77 s on 16 vCPUs (Intel Xeon).", "Together these used 40 vCPU-hours."]}}